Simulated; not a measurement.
{"formula": "Ta3BC2", "space_group": "I4/mmm", "property": "plasma frequency and Fermi velocity", "method": {"name": "r²SCAN", "program": "The DFT code and BoltzTraP2 26.3.1", "known_error": "In our tests on 28 metals, its plasma frequencies missed the measured ones by 13% in the median and were mostly too high, most of all in the magnets Fe and FeSn, at 1.7 and 2.6 times the measured."}, "notes": ["BoltzTraP2 interpolated the bands from 264 irreducible k-points. The sums over the Fermi surface are at 300 K, without spin–orbit coupling. The plasma frequency is Drude's, unscreened. All electrons are taken to have one mean free path λ, which isn't calculated. Correlations that make electrons heavier are left out."], "values": {"plasma_frequency_eV": 6.56, "rms_fermi_velocity_1e5_m_per_s": 7.94, "resistivity_times_mean_free_path_1e-16_ohm_m2": 9.22, "lowest_plasma_frequency_eV": 6.51, "highest_plasma_frequency_eV": 6.59, "resistivity_times_mean_free_path_along_best_axis_1e-16_ohm_m2": 9.14, "resistivity_times_mean_free_path_along_worst_axis_1e-16_ohm_m2": 9.26}, "structure": {"cell": {"a": 3.18, "c": 13.533}, "sites": [["Ta", "2a", 0, 0, 0], ["Ta", "4e", 0, 0, 0.3324], ["B", "2b", 0, 0, 0.5], ["C", "4e", 0, 0, 0.1677]], "relaxed_in": "r²SCAN", "starting_structure": "a calculated one from the Alexandria database"}, "ground_state": {"method": "r²SCAN", "program": "dft", "energy_above_hull_meV_per_atom": 54, "magnetic_order": "none"}, "notes_on_the_results": {"notes": ["The plasma frequency is 6.59 eV in the ab plane and 6.51 along c, with a root mean square of 6.56. On their own k-mesh, these sums have 0.30 states per eV and atom at the Fermi level.", "The resistivity times λ is 9.26 × 10⁻¹⁶ Ω m² in the ab plane and 9.14 along c, with a harmonic mean of 9.22."]}, "run_times": {"this_property": ["r²SCAN single point with band energies, 3 runs (6 atoms, 576 k-points): from 7 s (bands at 108 k-points) to 9 s (bands at 320 k-points) on 4 vCPUs (AMD EPYC), summing to 24 s.", "BoltzTraP2, band interpolation and Boltzmann transport, 2 runs (6 atoms, 4 bands): 10 s (108 irreducible k-points) and 10 s (264 irreducible k-points) on 4 vCPUs (Intel Xeon).", "Together these used 2.9 vCPU-minutes."]}}